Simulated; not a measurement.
{"formula": "TlCu2AsCl6", "space_group": "R-3", "property": "relaxed structure and formation energy", "method": {"name": "r²SCAN+rVV10", "program": "our DFT code"}, "notes": ["A learned potential took the relaxation's first steps, and DFT finished it. No distortion of lower symmetry was looked for, except any that an order of spins or orbitals brings, so the crystal may be unstable against one.", "The values with spin–orbit coupling rest on a further run, with no atom moved. All the others leave it out. In our tests on six compounds, our DFT code and VASP differed by 0.01 eV per atom on average in the coupling's effect on the formation energy.", "The hull is built from a list of measured and predicted phases of these elements, in the same method. Most of those were relaxed by a learned potential and then loosely by DFT, which in a few left the potential's cell as it was.", "In our tests the cohesive energies of 22 transition metals missed by 0.4 eV per atom on average, and a compound carries its elements' errors in proportion.", "Without spin–orbit coupling, which lowers free atoms of Tl, Pb, Bi and Po, the cohesive energy is too high.", "The formation energy is relative to hcp Tl, fcc Cu, grey As and Cl₂ molecules.", "Our list of phases has no other structure of this formula, so none was compared.", "r²SCAN binds monovalent Cu in halides too weakly against divalent Cu and the metal, by 0.3 to 0.5 eV for each Cu atom in our tests against measurement. So it makes the real CuCl, CuBr and CuI unstable, and halides with less Cu too stable.", "r²SCAN+rVV10 puts Cu's and Ag's filled d levels too high, so such a compound's gap is typically 1 to 2 eV too narrow, and can close.", "With spin–orbit coupling a gap in r²SCAN+rVV10 is usually too narrow, so it needn't be nearer the real one than the gap without."], "structure": {"cell": {"a": 6.785, "c": 19.319}, "sites": [["Tl", "3a", 0, 0, 0], ["Cu", "6c", 0, 0, 0.234], ["As", "3b", 0, 0, 0.5], ["Cl", "18f", 0.0131, 0.383, 0.0918]], "relaxed_in": "r²SCAN+rVV10", "before_relaxation": {"source": "a calculated one from the Alexandria database", "space_group": "R-3", "cell": {"a": 6.8, "c": 21.047}, "sites": [["Tl", "3a", 0, 0, 0], ["Cu", "6c", 0, 0, 0.2308], ["As", "3b", 0, 0, 0.5], ["Cl", "18f", 0.0139, 0.3783, 0.0962]]}}, "values": {"formation_energy_eV_per_atom": -0.776, "energy_above_hull_meV_per_atom": 94, "cohesive_energy_eV_per_atom": 2.93, "band_gap_eV": 1.92, "gap_is_direct": false, "least_direct_gap_eV": 1.96, "density_g_per_cm3": 4.0, "volume_Å3_per_atom": 25.67, "magnetic_order": "none", "formation_energy_with_spin_orbit_eV_per_atom": -0.757, "band_gap_with_spin_orbit_eV": 1.81, "least_direct_gap_with_spin_orbit_eV": 1.82, "dimensions_of_bonding": 3, "is_polar": false, "nearest_neighbours_Å": {"Cu–Cl": 2.21, "As–Cl": 2.52, "Tl–Cl": 3.11}, "neighbours": {"Tl": "6 Cl at 3.11 Å [TlCl₆ octahedron]", "Cu": "3 Cl at 2.21 Å [CuCl₃ trigonal plane]", "As": "6 Cl at 2.52 Å [AsCl₆ octahedron]", "Cl": "1 Cu at 2.21 Å, 1 As at 2.52 Å (Cu–Cl–As 122°) and 1 Tl at 3.11 Å"}, "lowest_mixture_of_other_formulas": [{"formula": "Tl3As2Cl9", "space_group": "P321", "share_of_atoms": 0.467, "formation_energy_eV_per_atom": -1.048, "structure_is_by_analogy": true}, {"formula": "Cu3Cl4", "space_group": "I-42m", "share_of_atoms": 0.42, "formation_energy_eV_per_atom": -0.725, "structure_is_from": "OQMD"}, {"formula": "CuAsCl", "space_group": "P-3m1", "share_of_atoms": 0.06, "formation_energy_eV_per_atom": -0.467, "structure_is_from": "our own calculations"}, {"formula": "AsCl3", "space_group": "P2_12_12_1", "share_of_atoms": 0.053, "formation_energy_eV_per_atom": -0.905, "structure_is_from": "the Materials Project"}], "energy_above_that_mixture_meV_per_atom": 94}, "notes_on_the_results": {"notes": ["Through its 6 Cl, Tl shares corners with 6 Cu and 6 As. Through its 3 Cl, Cu shares corners with 3 Tl and 3 As. Through its 6 Cl, As shares corners with 6 Tl and 6 Cu.", "No moments survive from a start with parallel spins.", "The band gap is indirect, from a point near k = (0.37, 0.33, 0.13) to Γ. The least direct gap lies at Γ. Here k is in the reciprocal axes of the conventional cell."], "on_the_method": {"known_error": "On compounds with a large volume per atom in our tests, it missed measured formation enthalpies by 0.06 eV per atom and volumes by 1.7% on average. Its competing phases and elements may have used any of our builds. Put on one zero, their energies agreed within 0.13 meV per atom in nine of ten, but about one magnetic run in fifty ended in another state."}}, "run_times": {"relaxation_and_ground_state": ["The learned potential PET-MAD, first guess at the structure, which DFT may not use (10 atoms): 11 s on 4 vCPUs (AMD EPYC).", "Our DFT code, r²SCAN+rVV10 single point, 2 runs (10 atoms): 5 s (25 k-points) and 14 s (50 k-points, spin-polarised) on 4 vCPUs (Intel Xeon).", "Our DFT code, r²SCAN+rVV10 relaxation, 3 runs (10 atoms): from 7 s (50 k-points, 2 steps) to 13 s (50 k-points, 9 steps) on 16 vCPUs (Intel Xeon), summing to 32 s.", "Our DFT code, r²SCAN+rVV10 single point with band energies, 2 runs (10 atoms, 50 k-points): 19 s (bands at 26 k-points) and 23 s (bands at 41 k-points) on 4 vCPUs (Intel Xeon).", "Our DFT code, r²SCAN+rVV10+SOC single point with band energies, 2 runs (10 atoms, 25 k-points): 5 s (with a search for the band edges over many further k-points) and 6 s (bands at 8 k-points) on 16 vCPUs (Intel Xeon).", "Together these used 16 vCPU-minutes."]}}